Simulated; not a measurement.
{"material": "Bi(0001) on TaSi₂(0001) (C40 structure)", "family": "metal films on silicides and a germanide", "design": {"metal": "Bi(0001)", "substrate": "TaSi2(0001)"}, "interface": "Bi(0001) on TaSi₂(0001) (C40 structure)", "metal_structure": "α-arsenic", "model": "A clean film on a clean face, at 0 K. It is strained to a common cell with at least six of its atoms to a layer, and never to a smaller one or a multiple of that, even where the two lattices match, so it usually meets the face at many different sites. The work of adhesion is the work to part them, or twice the metal's surface energy if that is less. The contact angle follows from it by the Young–Dupré equation.", "method": "r²SCAN+rVV10 with PAW at 450 eV, in the DFT code. The learned potential PET-MAD searched for the face's reconstruction and the film's placing, and DFT relaxed the lowest that it found, with the ceramic's lower half held and the film's outer layers rigid. There is no dipole correction. Each material's crystal and surface energy, and an insulator's band edges, were calculated once beforehand, and aren't among this design's timed runs.", "check_against_measurements": {"summary": "No measurement of wetting was found for these crystals, so the values are unchecked. On insulating oxides and halides, the same method's changes were 0.73 J/m² off, against 0.84 for predicting none.", "properties": {}}, "warnings": ["To fit the cell, the film is strained by over 7% in one direction, far more than a thick film would hold. The work to part is that strained film's, while the metal's surface energy, which sets the contact angle and caps the work of adhesion, is the unstrained one.", "There is no spin–orbit coupling, which weakens the bonds of metallic bismuth, and lowers the conduction edge of a compound of lead or bismuth."], "caution": "Some of these results are doubtful; see the notes after them.", "work_of_adhesion_J_per_m2": 0.62, "work_to_part_J_per_m2": 1.21, "work_to_part_before_sides_relax_J_per_m2": 1.49, "work_to_part_by_PET_MAD_J_per_m2": 0.91, "given_back_as_sides_relax_J_per_m2": {"film": 0.19, "ceramic": 0.09}, "contact_angle_degrees": 0, "metal_surface_energy_J_per_m2": 0.31, "ceramic_surface_energy_mean_of_both_faces_J_per_m2": 2.76, "first_layer_above_highest_ceramic_atom_angstrom": 2.67, "first_layer_to_nearest_ceramic_atom": {"Bi–Ta": {"least_angstrom": 2.9, "mean_angstrom": 2.97, "film_atoms": 8, "film_atoms_near_the_least": 8, "near_means_within_angstrom": 0.35}, "Bi–Si": {"least_angstrom": 2.66, "mean_angstrom": 3.48, "film_atoms": 8, "film_atoms_near_the_least": 1, "near_means_within_angstrom": 0.35}}, "in_the_top_angstrom_of_a_cell_of_the_bare_face": "2 Si and 1 Ta", "area_angstrom2": 137.7, "film_principal_strains": [0.0653, -0.0868], "angle_as_laid_between_film_shortest_in_plane_bond_and_face_shortest_repeat_degrees": 0.0, "k_mesh": [5, 1, 1], "crystals": ["TaSi₂ is indexed in P6422, with a = 4.767 Å, c = 6.556 Å, as DFT relaxed it. It started from the Crystallography Open Database's entry 1532207, which PET-MAD relaxed first.", "Bi is indexed in R-3m, with a = 4.521 Å, c = 12.034 Å, as DFT relaxed it. It started from the Crystallography Open Database's entry 9009658, which PET-MAD relaxed first."], "structure_relaxed_by_PET_MAD": {"cell_angstrom": [[4.767, 0.0, 0.0], [2.383, 28.896, 0.0], [0.0, 0.0, 34.906]], "elements": ["Ta", "Ta", "Ta", "Ta", "Ta", "Ta", "Ta", "Si", "Si", "Si", "Si", "Si", "Si", "Si", "Si", "Si", "Si", "Si", "Si", "Si", "Si", "Ta", "Ta", "Ta", "Ta", "Ta", "Ta", "Ta", "Si", "Si", "Si", "Si", "Si", "Si", "Si", "Si", "Si", "Si", "Si", "Si", "Si", "Si", "Ta", "Ta", "Ta", "Ta", "Ta", "Ta", "Ta", "Si", "Si", "Si", "Si", "Si", "Si", "Si", "Si", "Si", "Si", "Si", "Si", "Si", "Si", "Ta", "Ta", "Ta", "Ta", "Ta", "Ta", "Ta", "Si", "Si", "Si", "Si", "Si", "Si", "Si", "Si", "Si", "Si", "Si", "Si", "Si", "Si", "Ta", "Ta", "Ta", "Ta", "Ta", "Ta", "Ta", "Si", "Si", "Si", "Si", "Si", "Si", "Si", "Si", "Si", "Si", "Si", "Si", "Si", "Si", "Ta", "Ta", "Ta", "Ta", "Ta", "Ta", "Ta", "Si", "Si", "Si", "Si", "Si", "Si", "Si", "Si", "Si", "Si", "Si", "Si", "Si", "Si", "Bi", "Bi", "Bi", "Bi", "Bi", "Bi", "Bi", "Bi", "Bi", "Bi", "Bi", "Bi", "Bi", "Bi", "Bi", "Bi", "Bi", "Bi", "Bi", "Bi", "Bi", "Bi", "Bi", "Bi", "Bi", "Bi", "Bi", "Bi", "Bi", "Bi", "Bi", "Bi", "Bi", "Bi", "Bi", "Bi", "Bi", "Bi", "Bi", "Bi", "Bi", "Bi", "Bi", "Bi", "Bi", "Bi", "Bi", "Bi"], "positions_angstrom": [[2.385, 0.001, 5.676], [4.768, 4.129, 5.676], [2.385, 8.257, 5.676], [4.768, 12.385, 5.676], [2.385, 16.513, 5.676], [4.768, 20.641, 5.676], [2.385, 24.769, 5.676], [4.788, 1.412, 5.501], [2.405, 5.54, 5.501], [4.788, 9.668, 5.501], [2.405, 13.796, 5.501], [4.788, 17.924, 5.501], [2.405, 22.052, 5.501], [4.788, 26.18, 5.501], [2.365, 2.716, 5.5], [4.748, 6.844, 5.5], [2.365, 10.972, 5.5], [4.748, 15.1, 5.5], [2.365, 19.228, 5.5], [4.748, 23.356, 5.5], [2.365, 27.484, 5.5], [3.576, 2.064, 7.782], [1.192, 6.192, 7.782], [3.576, 10.32, 7.782], [1.192, 14.448, 7.782], [3.576, 18.576, 7.782], [5.959, 22.704, 7.782], [3.576, 26.832, 7.782], [1.261, 3.483, 7.76], [3.644, 7.611, 7.76], [1.261, 11.739, 7.76], [3.644, 15.867, 7.76], [6.027, 19.995, 7.76], [3.644, 24.123, 7.76], [6.027, 28.251, 7.76], [1.124, 0.645, 7.76], [3.507, 4.773, 7.76], [1.124, 8.901, 7.76], [3.507, 13.029, 7.76], [5.89, 17.157, 7.76], [3.507, 21.285, 7.76], [5.89, 25.413, 7.76], [1.192, 2.064, 9.962], [3.575, 6.192, 9.962], [1.192, 10.32, 9.962], [3.575, 14.448, 9.962], [5.958, 18.576, 9.962], [3.575, 22.704, 9.962], [5.958, 26.832, 9.962], [3.632, 0.655, 9.962], [1.249, 4.783, 9.962], [3.632, 8.911, 9.962], [1.249, 13.039, 9.962], [3.632, 17.167, 9.962], [6.016, 21.295, 9.962], [3.632, 25.423, 9.962], [3.518, 3.473, 9.962], [1.134, 7.601, 9.962], [3.518, 11.729, 9.962], [5.901, 15.857, 9.962], [3.518, 19.985, 9.962], [5.901, 24.113, 9.962], [3.518, 28.241, 9.962], [2.38, -0.006, 12.158], [4.758, 4.125, 12.17], [2.377, 8.254, 12.174], [4.766, 12.386, 12.16], [2.385, 16.514, 12.154], [4.769, 20.64, 12.154], [2.384, 24.763, 12.156], [4.775, 1.311, 12.148], [2.388, 5.439, 12.16], [4.771, 9.569, 12.153], [2.392, 13.699, 12.144], [4.778, 17.828, 12.143], [2.396, 21.952, 12.143], [4.778, 26.076, 12.143], [2.37, 2.813, 12.151], [4.757, 6.941, 12.155], [2.372, 11.071, 12.152], [4.759, 15.2, 12.145], [2.377, 19.326, 12.144], [4.76, 23.45, 12.144], [2.374, 27.577, 12.145], [3.567, 2.044, 14.294], [1.175, 6.177, 14.324], [3.572, 10.335, 14.311], [1.199, 14.469, 14.289], [3.586, 18.59, 14.286], [5.965, 22.702, 14.287], [3.573, 26.815, 14.285], [1.24, 3.459, 14.355], [3.629, 7.579, 14.368], [1.245, 11.748, 14.36], [3.642, 15.882, 14.34], [6.024, 19.997, 14.34], [3.635, 24.107, 14.342], [6.009, 28.222, 14.343], [1.129, 0.632, 14.348], [3.508, 4.771, 14.384], [1.112, 8.914, 14.367], [3.52, 13.059, 14.343], [5.914, 17.186, 14.341], [3.528, 21.301, 14.345], [5.904, 25.411, 14.346], [1.176, 2.026, 16.478], [3.586, 6.17, 16.549], [1.142, 10.349, 16.504], [3.592, 14.481, 16.466], [5.98, 18.594, 16.472], [3.589, 22.702, 16.479], [5.958, 26.809, 16.479], [3.551, 0.623, 16.542], [1.179, 4.725, 16.574], [3.384, 8.982, 16.482], [1.206, 13.103, 16.544], [3.595, 17.208, 16.545], [5.97, 21.31, 16.546], [3.571, 25.414, 16.543], [3.571, 3.414, 16.556], [1.322, 7.506, 16.551], [3.587, 11.795, 16.546], [6.009, 15.894, 16.53], [3.62, 19.998, 16.533], [5.99, 24.1, 16.536], [3.59, 28.201, 16.536], [5.952, 26.672, 19.39], [3.649, 22.725, 19.393], [6.098, 18.778, 19.379], [3.769, 14.909, 19.348], [1.574, 11.255, 19.356], [4.68, 8.356, 18.742], [3.317, 5.361, 19.446], [3.485, 30.55, 19.366], [3.546, 27.916, 20.913], [6.008, 24.008, 20.907], [3.696, 20.061, 20.893], [1.365, 16.142, 20.896], [3.962, 12.368, 21.003], [2.448, 9.066, 21.333], [5.75, 6.27, 21.286], [5.855, 31.629, 20.98], [6.225, 28.292, 23.782], [4.139, 24.68, 23.782], [6.821, 21.068, 23.782], [4.735, 17.456, 23.782], [2.65, 13.844, 23.782], [5.331, 10.232, 23.782], [3.246, 6.62, 23.782], [1.16, 3.008, 23.782], [6.423, 25.884, 25.395], [4.338, 22.272, 25.395], [7.019, 18.66, 25.395], [4.934, 15.048, 25.395], [2.848, 11.436, 25.395], [5.53, 7.824, 25.395], [3.444, 4.212, 25.395], [3.742, 29.496, 25.395], [3.941, 27.088, 27.793], [6.622, 23.476, 27.793], [4.537, 19.864, 27.793], [2.451, 16.252, 27.793], [5.132, 12.64, 27.793], [3.047, 9.028, 27.793], [5.728, 5.416, 27.793], [6.026, 30.7, 27.793], [6.225, 28.292, 29.406], [4.139, 24.68, 29.406], [6.821, 21.068, 29.406], [4.735, 17.456, 29.406], [2.65, 13.844, 29.406], [5.331, 10.232, 29.406], [3.246, 6.62, 29.406], [1.16, 3.008, 29.406]]}, "structure_relaxed_by_DFT": {"cell_angstrom": [[4.767, 0.0, 0.0], [2.383, 28.896, 0.0], [0.0, 0.0, 34.906]], "elements": ["Ta", "Ta", "Ta", "Ta", "Ta", "Ta", "Ta", "Si", "Si", "Si", "Si", "Si", "Si", "Si", "Si", "Si", "Si", "Si", "Si", "Si", "Si", "Ta", "Ta", "Ta", "Ta", "Ta", "Ta", "Ta", "Si", "Si", "Si", "Si", "Si", "Si", "Si", "Si", "Si", "Si", "Si", "Si", "Si", "Si", "Ta", "Ta", "Ta", "Ta", "Ta", "Ta", "Ta", "Si", "Si", "Si", "Si", "Si", "Si", "Si", "Si", "Si", "Si", "Si", "Si", "Si", "Si", "Ta", "Ta", "Ta", "Ta", "Ta", "Ta", "Ta", "Si", "Si", "Si", "Si", "Si", "Si", "Si", "Si", "Si", "Si", "Si", "Si", "Si", "Si", "Ta", "Ta", "Ta", "Ta", "Ta", "Ta", "Ta", "Si", "Si", "Si", "Si", "Si", "Si", "Si", "Si", "Si", "Si", "Si", "Si", "Si", "Si", "Ta", "Ta", "Ta", "Ta", "Ta", "Ta", "Ta", "Si", "Si", "Si", "Si", "Si", "Si", "Si", "Si", "Si", "Si", "Si", "Si", "Si", "Si", "Bi", "Bi", "Bi", "Bi", "Bi", "Bi", "Bi", "Bi", "Bi", "Bi", "Bi", "Bi", "Bi", "Bi", "Bi", "Bi", "Bi", "Bi", "Bi", "Bi", "Bi", "Bi", "Bi", "Bi", "Bi", "Bi", "Bi", "Bi", "Bi", "Bi", "Bi", "Bi", "Bi", "Bi", "Bi", "Bi", "Bi", "Bi", "Bi", "Bi", "Bi", "Bi", "Bi", "Bi", "Bi", "Bi", "Bi", "Bi"], "positions_angstrom": [[2.385, 0.001, 5.676], [4.768, 4.129, 5.676], [2.385, 8.257, 5.676], [4.768, 12.385, 5.676], [2.385, 16.513, 5.676], [4.768, 20.641, 5.676], [2.385, 24.769, 5.676], [4.788, 1.412, 5.501], [2.405, 5.54, 5.501], [4.788, 9.668, 5.501], [2.405, 13.796, 5.501], [4.788, 17.924, 5.501], [2.405, 22.052, 5.501], [4.788, 26.18, 5.501], [2.365, 2.716, 5.5], [4.748, 6.844, 5.5], [2.365, 10.972, 5.5], [4.748, 15.1, 5.5], [2.365, 19.228, 5.5], [4.748, 23.356, 5.5], [2.365, 27.484, 5.5], [3.576, 2.064, 7.782], [1.192, 6.192, 7.782], [3.576, 10.32, 7.782], [1.192, 14.448, 7.782], [3.576, 18.576, 7.782], [5.959, 22.704, 7.782], [3.576, 26.832, 7.782], [1.261, 3.483, 7.76], [3.644, 7.611, 7.76], [1.261, 11.739, 7.76], [3.644, 15.867, 7.76], [6.027, 19.995, 7.76], [3.644, 24.123, 7.76], [6.027, 28.251, 7.76], [1.124, 0.645, 7.76], [3.507, 4.773, 7.76], [1.124, 8.901, 7.76], [3.507, 13.029, 7.76], [5.89, 17.157, 7.76], [3.507, 21.285, 7.76], [5.89, 25.413, 7.76], [1.192, 2.064, 9.962], [3.575, 6.192, 9.962], [1.192, 10.32, 9.962], [3.575, 14.448, 9.962], [5.958, 18.576, 9.962], [3.575, 22.704, 9.962], [5.958, 26.832, 9.962], [3.632, 0.655, 9.962], [1.249, 4.783, 9.962], [3.632, 8.911, 9.962], [1.249, 13.039, 9.962], [3.632, 17.167, 9.962], [6.016, 21.295, 9.962], [3.632, 25.423, 9.962], [3.518, 3.473, 9.962], [1.134, 7.601, 9.962], [3.518, 11.729, 9.962], [5.901, 15.857, 9.962], [3.518, 19.985, 9.962], [5.901, 24.113, 9.962], [3.518, 28.241, 9.962], [2.387, -0.013, 12.156], [4.767, 4.119, 12.167], [2.38, 8.248, 12.172], [4.762, 12.383, 12.159], [2.387, 16.513, 12.154], [4.774, 20.637, 12.154], [2.392, 24.758, 12.156], [4.778, 1.299, 12.153], [2.396, 5.428, 12.166], [4.77, 9.568, 12.161], [2.39, 13.696, 12.15], [4.78, 17.821, 12.145], [2.399, 21.944, 12.146], [4.782, 26.065, 12.146], [2.375, 2.809, 12.158], [4.758, 6.932, 12.161], [2.365, 11.074, 12.16], [4.761, 15.2, 12.151], [2.382, 19.328, 12.146], [4.766, 23.449, 12.148], [2.38, 27.575, 12.15], [3.564, 2.02, 14.322], [1.18, 6.155, 14.342], [3.571, 10.344, 14.333], [1.208, 14.479, 14.32], [3.59, 18.592, 14.309], [5.969, 22.692, 14.311], [3.577, 26.797, 14.31], [1.251, 3.438, 14.374], [3.648, 7.586, 14.382], [1.253, 11.763, 14.377], [3.662, 15.884, 14.359], [6.044, 19.984, 14.358], [3.655, 24.086, 14.361], [6.027, 28.197, 14.362], [1.116, 0.609, 14.367], [3.501, 4.735, 14.4], [1.092, 8.895, 14.376], [3.51, 13.062, 14.363], [5.904, 17.193, 14.359], [3.518, 21.298, 14.362], [5.895, 25.4, 14.365], [1.156, 1.996, 16.5], [3.596, 6.156, 16.548], [1.105, 10.346, 16.497], [3.622, 14.501, 16.49], [6.009, 18.602, 16.511], [3.623, 22.692, 16.516], [5.987, 26.784, 16.517], [3.508, 0.618, 16.586], [1.178, 4.699, 16.625], [3.323, 8.99, 16.532], [1.23, 13.115, 16.62], [3.609, 17.26, 16.614], [5.987, 21.339, 16.602], [3.572, 25.43, 16.596], [3.551, 3.362, 16.628], [1.356, 7.463, 16.6], [3.563, 11.809, 16.591], [6.062, 15.882, 16.569], [3.673, 19.962, 16.58], [6.042, 24.048, 16.593], [3.633, 28.134, 16.61], [6.025, 26.544, 19.422], [3.771, 22.653, 19.421], [6.242, 18.771, 19.399], [3.894, 14.953, 19.338], [1.669, 11.227, 19.308], [4.687, 8.311, 18.71], [3.372, 5.249, 19.4], [3.5, 30.416, 19.379], [3.623, 27.785, 20.942], [6.13, 23.888, 20.958], [3.83, 19.992, 20.944], [1.474, 16.118, 20.911], [4.022, 12.372, 20.933], [2.454, 8.999, 21.265], [5.806, 6.125, 21.23], [5.886, 31.519, 20.976], [6.192, 28.349, 23.594], [4.106, 24.737, 23.594], [6.787, 21.125, 23.594], [4.702, 17.513, 23.594], [2.617, 13.901, 23.594], [5.298, 10.289, 23.594], [3.212, 6.677, 23.594], [1.127, 3.065, 23.594], [6.39, 25.941, 25.207], [4.305, 22.329, 25.207], [6.986, 18.717, 25.207], [4.901, 15.105, 25.207], [2.815, 11.493, 25.207], [5.496, 7.881, 25.207], [3.411, 4.269, 25.207], [3.709, 29.553, 25.207], [3.908, 27.145, 27.605], [6.589, 23.533, 27.605], [4.503, 19.921, 27.605], [2.418, 16.309, 27.605], [5.099, 12.697, 27.605], [3.014, 9.085, 27.605], [5.695, 5.473, 27.605], [5.993, 30.757, 27.605], [6.192, 28.349, 29.218], [4.106, 24.737, 29.218], [6.787, 21.125, 29.218], [4.702, 17.513, 29.218], [2.617, 13.901, 29.218], [5.298, 10.289, 29.218], [3.212, 6.677, 29.218], [1.127, 3.065, 29.218]]}, "work_of_adhesion_is_capped": "The calculated work to part is larger than the metal's own work of cohesion, so the work of adhesion is the latter. The work to part is the interface's, and a margin of under about 0.1 J/m² doesn't settle which would break first.", "notes_on_the_results": {"warnings": ["The first layer's atoms have moved sideways against one another by 0.6 Å in rms, so that layer has turned or rearranged under the rest of the film, and the results are for that structure. In PET-MAD this placing takes 0.91 J/m² to part, against a median of 0.91 for all 16."]}, "run_times": ["search of a film's placings with PET-MAD (174 atoms): 197 s on 16 vCPUs (AMD EPYC).", "r²SCAN+rVV10 relaxation of a slab, 5 runs (48 to 174 atoms): 94 to 603 s each on 16 vCPUs (AMD EPYC)."]}